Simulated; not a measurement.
{"formula": "Ti9Cr4Ni", "space_group": "P6_3/mmc", "property": "orbital make-up of the electronic states", "method": {"name": "r²SCAN, with Löwdin's projections of the states", "program": "our DFT code", "known_error": "In our tests on 61 crystals, our DFT code and VASP agreed within 0.05 eV on a centre and 1 point on a share nine times in ten, but another choice of orbitals often changes a share by 10 to 60% of itself, and typically moves a centre by 0.1 eV, or by 0.3 for an early metal's d and 0.7 for a metal's p."}, "notes": ["Our DFT code projects the states on free atoms' orbitals, made orthogonal by Löwdin's method, and our own script averages over energy, so counts and shares are approximate.", "A shell's centre is the mean energy of the middle 80% of its filled states, over all its element's atoms, and its marks are the means around their 10% and 90% points. Its count includes its share of the bonds, so a formally empty shell has one too.", "Energies are from the Fermi level, and states are counted down to −12 eV, or −17 for Ti 3d and Cr 3d. A shell may have gaps between its marks, so its centre is a mean and needn't be a level. Weight in a distant band can pull a mark far out, and the centre too.", "Densities of states are of both spins, and are converged to about 5%, except beside narrow peaks and in dips. Those at the Fermi level are averaged over about 0.1 eV, so beside a steep edge they take in its tail.", "The rest of the states lies in shells that aren't named, such as most elements' outer s, or in no orbital, as between the atoms. Most metals' empty p shells aren't projected on, so their neighbours' counts and shares take in part of that weight.", "The remaining notes are on the crystal's structure and ground state.", "r²SCAN puts the magnetic metals Cr, Fe and Co too low in energy beside many of their compounds, so one that has been made can seem unstable, most of all where that element is among its competing phases.", "r²SCAN can give a metal moments that are too large, or that the real one lacks, and can choose the wrong order."], "values": {"filled_shells": {"Ti 3d": {"electrons_per_atom": 2.9, "centre_eV": -1.36, "lower_mark_eV": -3.1, "upper_mark_eV": -0.3}, "Cr 3d": {"electrons_per_atom": 5.2, "centre_eV": -1.79, "lower_mark_eV": -3.1, "upper_mark_eV": -0.5}, "Ni 3d": {"electrons_per_atom": 8.8, "centre_eV": -3.0, "lower_mark_eV": -3.4, "upper_mark_eV": -1.8}}, "states_at_the_fermi_level_per_eV_per_atom": 0.95, "mean_states_per_eV_per_atom_in_ranges_from_the_fermi_level": {"−1.5 to 0 eV": 1.38, "−0.3 to 0 eV": 1.22, "0 to 0.3 eV": 0.86, "0 to 1.5 eV": 1.28}, "shares_at_the_fermi_level_percent": {"Ti 3d": 57, "Cr 3d": 25, "Ni 3d": 3, "the rest": 16}, "states_at_the_fermi_level_per_eV_per_atom_of_its_element": {"Ti 3d": 0.84, "Cr 3d": 0.81, "Ni 3d": 0.4}}, "structure": {"cell": {"a": 8.097, "c": 7.702}, "sites": [["Ti", "6h", 0.5409, 0.0818, 0.25], ["Ti", "12k", 0.1995, 0.399, 0.0549], ["Cr", "2a", 0, 0, 0], ["Cr", "6h", 0.8869, 0.7738, 0.25], ["Ni", "2c", "1/3", "2/3", 0.25]], "relaxed_in": "r²SCAN", "starting_structure": "a guess, made by putting other elements into a known structure and scaling its cell"}, "ground_state": {"method": "r²SCAN", "program": "our DFT code", "energy_above_hull_meV_per_atom": 57, "magnetic_order": "ferrimagnetic"}, "notes_on_the_results": {"notes": ["Within 1.5 eV of the Fermi level the density of states, per eV and atom and averaged over about 0.1 eV, is highest (2.03) at +1.35 eV. Within 1.5 eV of the Fermi level it is lowest (0.83) at +0.40 eV."]}, "run_times": {"this_property": ["Our DFT code, r²SCAN single point with density of states (28 atoms, 5×5×5 k-mesh, 900-point k-mesh for the density of states, spin-polarised): 2.8 min on 16 vCPUs (Intel Xeon)."]}}